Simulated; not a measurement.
{"formula": "LaAg2Al2", "space_group": "P4/nmm", "property": "electric field gradients and quadrupole couplings", "method": {"name": "r²SCAN", "program": "dft", "known_error": "In our tests on 74 crystals, 83 quadrupole couplings of various elements lay typically 10% from the measured ones, and within 25% four times in five, though small ones can be far off."}, "notes": ["The gradients are for atoms at rest. Vzz is the tensor's principal value of largest size. A coupling is the size of eQVzz/h, for the isotope's tabulated quadrupole moment Q (Stone, IAEA, INDC(NDS)-0833, 2021). A site's number counts its element's sites in the structure's order."], "caution": "Some of these results are doubtful; see the notes after them.", "values": {"sites": {"La": {"Vzz_1e21_V_per_m2": 5.48, "asymmetry": 0.0, "isotope": "139La", "quadrupole_coupling_size_MHz": 27.3, "highest_NQR_line_MHz": 5.84}, "Ag1": {"Vzz_1e21_V_per_m2": -3.32, "asymmetry": 0.0}, "Ag2": {"Vzz_1e21_V_per_m2": 1.91, "asymmetry": 0.0}, "Al1": {"Vzz_1e21_V_per_m2": -1.15, "asymmetry": 0.0, "Vzz_axis": "along c", "isotope": "27Al", "quadrupole_coupling_size_MHz": 4.08, "highest_NQR_line_MHz": 1.22}, "Al2": {"Vzz_1e21_V_per_m2": 0.4, "asymmetry": 0.0, "Vzz_axis": "along c (towards a neighbouring Ag)", "isotope": "27Al", "quadrupole_coupling_size_MHz": 1.43, "highest_NQR_line_MHz": 0.428}}}, "structure": {"origin_choice": 2, "cell": {"a": 4.447, "c": 10.792}, "sites": [["La", "2c", 0.25, 0.25, 0.2509], ["Ag", "2a", 0.75, 0.25, 0], ["Ag", "2c", 0.25, 0.25, 0.6298], ["Al", "2b", 0.75, 0.25, 0.5], ["Al", "2c", 0.25, 0.25, 0.8687]], "relaxed_in": "r²SCAN", "starting_structure": "a calculated one from the Alexandria database"}, "ground_state": {"method": "r²SCAN", "program": "dft", "energy_above_hull_meV_per_atom": 25, "magnetic_order": "none"}, "notes_on_the_results": {"notes": ["At Al2, a coarser mesh of k-points changes the gradient by 8%.", "By Löwdin's projections, Al1's p orbital along the axis of Vzz holds 0.90 electrons, and the two across it 0.78 each on average; Al2's p orbital along the axis of Vzz holds 0.84 electrons, and the two across it 0.88 each on average. These counts move charge from anions to cations, so they compare only between sites with like neighbours, and to about 0.03 electron. In our tests an imbalance of under 0.2 electron followed the gradient poorly.", "At La, Ag1 and Ag2, a coarser mesh of k-points may change the gradient by up to a quarter, or by 0.04 × 10²¹ V/m² where it is small."]}, "run_times": {"this_property": ["r²SCAN single point with electric field gradients (10 atoms, 1,960 k-points): 16 s on 16 vCPUs (AMD EPYC).", "r²SCAN single point with electric field gradients (10 atoms, 864 k-points): 28 s on 4 vCPUs (AMD EPYC).", "r²SCAN single point (10 atoms, 384 k-points): 21 s on 4 vCPUs (AMD EPYC).", "Together these used 7.5 vCPU-minutes."]}}